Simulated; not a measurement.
{"formula": "CeCrZrO6", "space_group": "P4_2nm", "property": "Bader charges", "method": {"name": "r²SCAN+U (U = 1 eV on Ce and 1 eV on Cr), with Bader's analysis of the density", "program": "our DFT code", "known_error": "In our tests on over 100 crystals, our DFT code's and VASP's mean charges of an element differed by 0.01 e in the median, and by about 0.3 e at most, in perchlorates, where our DFT code's match a calculation with all the electrons."}, "notes": ["Sites are numbered by element in the order of the structure's list, and are given only where an element's atoms differ by 0.05 e or more.", "A Bader charge is not an oxidation state: in a salt it's usually smaller, and in an alloy it also counts how the atoms share the space.", "Our own script averages the atoms' charges, and gives any maximum of the density on a bond between two like atoms of a non-metal or metalloid to those atoms.", "The remaining notes are on the crystal's structure and ground state.", "r²SCAN+U can choose the wrong magnetic order, or give one to a crystal that really has none."], "structure": {"cell": {"a": 4.8, "c": 9.802}, "sites": [["Ce", "2a", 0, 0, 0], ["Cr", "2a", 0, 0, 0.3284], ["Zr", "2a", 0, 0, 0.6616], ["O", "4c", 0.1794, 0.1794, 0.4862], ["O", "4c", 0.1962, 0.1962, 0.1839], ["O", "4c", 0.2203, 0.2203, 0.8183]], "relaxed_in": "r²SCAN+U (U = 1 eV on Ce and 1 eV on Cr)", "starting_structure": "a calculated one from the Alexandria database"}, "values": {"mean_charges_e": {"Ce": 2.43, "Cr": 2.12, "Zr": 2.67, "O": -1.2}, "charges_of_unlike_sites_e": {"O1": -1.23, "O2": -1.22, "O3": -1.17}, "mean_basin_volumes_Å3": {"Ce": 15.5, "Cr": 7.0, "Zr": 10.3, "O": 13.3}}, "ground_state": {"method": "r²SCAN+U", "program": "our DFT code", "energy_above_hull_meV_per_atom": 199, "magnetic_order": "ferromagnetic"}, "notes_on_the_results": {"notes": ["The remaining notes are on the crystal's structure and ground state.", "In our tests on oxides of tetravalent or pentavalent Cr, so narrow a gap in r²SCAN with a U was typically a quarter of HSE06's. So it may be several times too narrow, though the only one that we could set against measurement was too wide."]}, "run_times": {"this_property": ["Our DFT code, r²SCAN+U single point with Bader charges (18 atoms, 196 k-points, spin-polarised): 56 s on 16 vCPUs (Intel Xeon)."]}}